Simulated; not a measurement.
{"formula": "SbS24Cl3", "space_group": "R3m", "property": "relaxed structure and formation energy", "method": {"name": "r²SCAN+rVV10", "program": "dft", "known_error": "On crystals of molecules or chains in our tests, it missed measured formation enthalpies by 0.07 eV per atom and volumes by 3% on average. Its competing phases and elements may have used any of our builds. Put on one zero, their energies agreed within 0.13 meV per atom in nine of ten, but about one magnetic run in fifty ended in another state."}, "notes": ["A learned potential took the relaxation's first steps, and DFT finished it. No distortion of lower symmetry was looked for, except any that an order of spins or orbitals brings, so the crystal may be unstable against one.", "The values with spin–orbit coupling rest on a further run, with no atom moved. All the others leave it out.", "The hull is built from a list of measured and predicted phases of these elements, in the same method. Most of those were relaxed by a learned potential and then loosely by DFT, which in a few left the potential's cell as it was.", "The cohesive energy is relative to free atoms, and not to free molecules.", "A label such as S1 counts that element's sites, in the structure's order.", "The formation energy is relative to rhombohedral Sb, orthorhombic S₈ and Cl₂ molecules.", "Our list of phases has no other structure of this formula, so none was compared.", "In a crystal of molecules, the gap in r²SCAN+rVV10 was typically 35 to 45% narrower than by G₀W₀ in our tests."], "structure": {"cell": {"a": 24.234, "c": 4.326}, "sites": [["Sb", "3a", 0, 0, 0.0284], ["S", "9b", 0.0889, 0.9111, 0.1224], ["S", "9b", 0.2022, 0.7978, 0.2047], ["S", "18c", 0.0346, 0.2074, 0.3597], ["S", "18c", 0.042, 0.4245, 0.8316], ["S", "18c", 0.1156, 0.3664, 0.4225], ["Cl", "9b", 0.285, 0.715, 0.4047]], "relaxed_in": "r²SCAN+rVV10", "before_relaxation": {"source": "a guess, made by putting other elements into another crystal's structure, and relaxing or resizing it with learned potentials", "space_group": "R3m", "cell": {"a": 24.955, "c": 4.544}, "sites": [["Sb", "3a", 0, 0, 0], ["S", "9b", 0.0889, 0.9111, 0.1536], ["S", "9b", 0.1981, 0.8019, 0.1853], ["S", "18c", 0.037, 0.2083, 0.3754], ["S", "18c", 0.0461, 0.4282, 0.8396], ["S", "18c", 0.1153, 0.3622, 0.4024], ["Cl", "9b", 0.2859, 0.7141, 0.3966]]}}, "values": {"formation_energy_eV_per_atom": -0.152, "energy_above_hull_meV_per_atom": 5, "cohesive_energy_eV_per_atom": 3.03, "band_gap_eV": 2.44, "gap_is_direct": false, "least_direct_gap_eV": 2.61, "density_g_per_cm3": 2.26, "volume_Å3_per_atom": 26.19, "magnetic_order": "none", "formation_energy_with_spin_orbit_eV_per_atom": -0.151, "band_gap_with_spin_orbit_eV": 2.42, "least_direct_gap_with_spin_orbit_eV": 2.6, "dimensions_of_bonding": 0, "is_polar": true, "nearest_neighbours_Å": {"S–S": 2.05, "Sb–Cl": 2.38}, "neighbours": {"Sb": "3 Cl at 2.38 Å [SbCl₃ trigonal pyramid]", "S1, S2, S3, S4 and S5": "2 S at 2.05 to 2.06 Å (106 to 109° apart)", "Cl": "1 Sb at 2.38 Å"}, "lowest_mixture_of_other_formulas": [{"formula": "S", "share_of_atoms": 0.857}, {"formula": "SbCl3", "space_group": "Pnma", "share_of_atoms": 0.143, "formation_energy_eV_per_atom": -1.099, "structure_is_from": "the Materials Project"}], "energy_above_that_mixture_meV_per_atom": 5}, "notes_on_the_results": {"notes": ["The strongest bonds, judged by their lengths, form separate S₈ and SbCl₃ groups, and the shortest contact between those is S–S at 3.29 Å. That joins two of one kind of part, and not parts of different kinds.", "No moments survive from a start with parallel spins.", "The band gap is indirect, from the zone-boundary point k = (0, 1, 0.5) to a point near k = (0.11, 0.89, 0.22). The least direct gap lies at a point near k = (0, 1, 0.45). Here k is in the reciprocal axes of the conventional cell."]}, "run_times": {"relaxation_and_ground_state": ["The learned potential PET-MAD, first guess at the structure, which DFT may not use (28 atoms): 14 s on 4 vCPUs (AMD EPYC).", "r²SCAN+rVV10 single point (28 atoms, 20 k-points, spin-polarised): 7 s on 16 vCPUs (AMD EPYC).", "r²SCAN+rVV10 single point (28 atoms, 20 k-points): 9 s on 4 vCPUs (AMD EPYC).", "r²SCAN+rVV10 relaxation, 2 runs (28 atoms): 8 s (64 k-points, 2 steps) and 14 s (20 k-points, 9 steps) on 16 vCPUs (AMD EPYC).", "r²SCAN+rVV10 single point with band energies, 3 runs (28 atoms, 28 k-points): from 11 s (bands at 10 k-points) to 18 s (bands at 37 k-points) on 16 vCPUs, summing to 41 s.", "r²SCAN+rVV10+SOC single point with band energies (28 atoms, 20 k-points, bands at 9 k-points): 36 s on 16 vCPUs (Intel Xeon).", "Together these used 30 vCPU-minutes."]}}